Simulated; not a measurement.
{"formula": "C16H15IN2", "space_group": "P-1", "property": "effective masses", "method": {"name": "r²SCAN+rVV10 without spin–orbit coupling or phonons, as the bare bands' conductivity masses, averaged over each edge's carriers at 300 K", "program": "The DFT code and BoltzTraP2 26.3.1"}, "notes": ["A carrier's mass is the harmonic mean over directions.", "The distance to the next band is the least at one k-point, among the states within 0.1 eV of the edge.", "Spin–orbit coupling on its heavy atoms can change the masses markedly.", "Values are capped at 50 mₑ. A heavier mass is only rough, and the interpolation's noise can make it far too light.", "Coordinates of k are in the reciprocal axes of the conventional cell."], "caution": "The crystal's structure or ground state is in some doubt; see the notes after the results.", "structure": {"cell": {"a": 8.007, "b": 9.115, "c": 10.704, "alpha": 73.8, "beta": 70.69, "gamma": 75.58}, "sites": [["C", "2i", 0.0087, 0.2565, 0.0709], ["C", "2i", 0.0218, 0.6583, 0.7273], ["C", "2i", 0.0624, 0.2413, 0.1877], ["C", "2i", 0.0943, 0.1653, 0.9703], ["C", "2i", 0.1385, 0.6256, 0.9478], ["C", "2i", 0.1657, 0.0622, 0.6734], ["C", "2i", 0.1715, 0.0341, 0.5511], ["C", "2i", 0.2197, 0.5298, 0.8587], ["C", "2i", 0.2346, 0.0451, 0.9732], ["C", "2i", 0.2467, 0.4411, 0.6561], ["C", "2i", 0.2866, 0.9674, 0.7439], ["C", "2i", 0.2947, 0.9132, 0.4966], ["C", "2i", 0.3191, 0.9562, 0.8719], ["C", "2i", 0.4092, 0.8459, 0.6868], ["C", "2i", 0.4157, 0.817, 0.5644], ["C", "2i", 0.4573, 0.8297, 0.8842], ["H", "2i", 0.0165, 0.3377, 0.3617], ["H", "2i", 0.0361, 0.1973, 0.8863], ["H", "2i", 0.0644, 0.1545, 0.7121], ["H", "2i", 0.0749, 0.1056, 0.4983], ["H", "2i", 0.1709, 0.1515, 0.2123], ["H", "2i", 0.188, 0.6097, 0.0345], ["H", "2i", 0.1427, 0.4013, 0.6357], ["H", "2i", 0.288, 0.0086, 0.0605], ["H", "2i", 0.3243, 0.5053, 0.5613], ["H", "2i", 0.2946, 0.8925, 0.4015], ["H", "2i", 0.335, 0.4398, 0.8676], ["H", "2i", 0.334, 0.3438, 0.7011], ["H", "2i", 0.4028, 0.3364, 0.236], ["H", "2i", 0.5139, 0.7804, 0.9686], ["H", "2i", 0.488, 0.2774, 0.4754], ["N", "2i", 0.1601, 0.5443, 0.7509], ["N", "2i", 0.4883, 0.2336, 0.2258], ["I", "2i", 0.2723, 0.6168, 0.2758]], "relaxed_in": "r²SCAN+rVV10", "starting_structure": "a measured one from the Crystallography Open Database"}, "values": {"electron_mass_mₑ": 4.2, "electron_masses_by_direction_mₑ": {"at 9° from b": 1.8, "at 5° from a": 6.7, "normal to the ab plane": "over 50"}, "electron_density_of_states_mass_mₑ": 5.0, "effective_density_of_conduction_states_at_300_K_per_cm3": 2.8e+20, "conduction_bottom_at": "zone-boundary point k = (0.5, 0.5, 0.5)", "distance_to_the_next_conduction_band_eV": 0.14, "hole_mass_mₑ": 10, "hole_masses_by_direction_mₑ": {"at 19° from the normal to the ab plane": 5.1, "at 17° from [1−10]": 14, "at 11° from [110]": 33}, "hole_density_of_states_mass_mₑ": 10, "effective_density_of_valence_states_at_300_K_per_cm3": 7.9e+20, "valence_top_at": "near k = (0.2, −0.33, 0.36)", "distance_to_the_next_valence_band_eV": 0.0}, "ground_state": {"method": "r²SCAN+rVV10", "program": "dft", "energy_above_hull_meV_per_atom": 173, "magnetic_order": "none"}, "notes_on_the_results": {"notes": ["Electrons, whose edge lies at the zone-boundary point k = (0.5, 0.5, 0.5): 1.81 mₑ at 9° from b, 6.73 at 5° from a and 92 normal to the ab plane, with a harmonic mean of 4.22. Their density-of-states mass, with all bands and valleys, is 4.99 mₑ. At the edge's own wavevector, the next band lies 0.32 eV higher. Among the states within 0.1 eV of the edge, that vertical distance falls to about 0.14 eV.", "The remaining notes are on the crystal's structure and ground state.", "Its volume ends 6% smaller than in the measured structure from which it began. The calculation leaves out thermal and zero-point expansion.", "In our tests on crystals of molecules, so narrow a gap in r²SCAN+rVV10 was typically 25 to 40% narrower than HSE06's, which may itself be too narrow."], "on_the_method": {"known_error": "We have no test on crystals of molecules or on bands as narrow as its electrons' and holes', whose masses depend strongly on the functional, and whose real carriers often hop as small polarons."}}, "run_times": {"this_property": ["r²SCAN+rVV10 single point with band energies, 6 runs (68 atoms, 18 k-points): from 8 s (bands at 1 k-point) to 3.2 min (bands at 320 k-points) on 16 vCPUs, summing to 7.5 min.", "BoltzTraP2, band interpolation and Boltzmann transport (68 atoms, 8 bands, 474 irreducible k-points): 6 s on 4 vCPUs (AMD EPYC).", "Together these used 2.0 vCPU-hours."]}}